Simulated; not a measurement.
{"formula": "LiMgMoCl6", "space_group": "P-31c", "property": "band gap", "method": {"name": "HSE06, without phonons or spin–orbit coupling", "program": "dft", "known_error": "In our one test on a magnet of a 4d or 5d metal HSE06's gap was about 2 eV wider than the measured one, and in 44 magnetic insulators of 3d metals it missed by 0.7 eV on average."}, "notes": ["Whether the gap is direct is judged in the zone of the magnetic cell, which is twice as large as the crystal's primitive cell and folds its bands.", "Excitations within a partly filled d shell can absorb light far below this gap.", "An atomic sphere holds only a third to three quarters of a 4d or 5d ion's spin.", "The remaining notes are on the crystal's structure and ground state.", "The gap in r²SCAN+U may be too narrow, but a U on Mo or W can also open a gap in a crystal that is really a metal.", "r²SCAN+U can choose the wrong magnetic order, or give one to a crystal that really has none."], "structure": {"cell": {"a": 6.296, "c": 11.623}, "sites": [["Li", "2b", 0, 0, 0], ["Mg", "2c", "1/3", "2/3", 0.25], ["Mo", "2d", "2/3", "1/3", 0.25], ["Cl", "12i", 0.0025, 0.3479, 0.6298]], "relaxed_in": "r²SCAN+U (U = 2.7 eV on Mo)", "starting_structure": "a calculated one from the Alexandria database"}, "values": {"band_gap_eV": 3.63, "gap_type": "direct", "least_direct_gap_eV": 3.63, "sizes_of_the_largest_moments_within_atomic_spheres_μB": {"Mo": 2.12}}, "ground_state": {"method": "r²SCAN+U", "program": "dft", "energy_above_hull_meV_per_atom": 12, "band_gap_eV": 3.76, "magnetic_order": "antiferromagnetic"}, "run_times": {"this_property": ["HSE06 single point with band energies (36 atoms, 12 k-points, bands at 6 k-points, spin-polarised): 1.7 min on 32 vCPUs (Intel Xeon).", "PBEsol+U single point (36 atoms, 4 k-points, spin-polarised): 27 s on 4 vCPUs (Intel Xeon).", "HSE06 single point (36 atoms, 12 k-points, spin-polarised): 79 s on 32 vCPUs (Intel Xeon).", "Together these used 99 vCPU-minutes."]}}